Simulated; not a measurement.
{"formula": "NiIr", "space_group": "Pnma", "property": "Mössbauer parameters", "of": {"nucleus": "193Ir"}, "method": {"name": "r²SCAN", "program": "dft", "known_error": "These runs use the DFT code's usual PAW data, as the ground state did."}, "notes": ["The hyperfine field rests on the calculated magnetic order, leaves out its orbital and dipolar parts, which can be as large, and isn't given as a value. It has hardly been tested at this nucleus, and may be several times off.", "Spin–orbit coupling is left out, which can move the gradients at and beside Ir. In our tests it moved some heavy elements' by next to nothing, and Bi's in Bi₂Se₃ by over half.", "The gradients are those of the magnetic state, whose order, uneven filling of the orbitals or slight distortion can give a site a gradient or an asymmetry that the structure's symmetry forbids."], "caution": "The crystal's structure or ground state is in some doubt; see the notes after the results.", "structure": {"cell": {"a": 4.527, "b": 4.272, "c": 5.15}, "sites": [["Ni", "4c", 0.0863, 0.25, 0.128], ["Ir", "4c", 0.0891, 0.25, 0.6281]], "relaxed_in": "r²SCAN", "starting_structure": "a calculated one from the Alexandria database"}, "values": {"sites": {"Ir": {"isomer_shift_mm_per_s": 0.65, "quadrupole_splitting_mm_per_s": 0.44, "Vzz_1e21_V_per_m2": 2.69, "asymmetry": 0.61, "Vzz_axis": "at 32° to its shortest bond (to Ni)", "contact_hyperfine_field_T": null}}}, "ground_state": {"method": "r²SCAN", "program": "dft", "energy_above_hull_meV_per_atom": 64, "magnetic_order": "ferromagnetic", "kind_of_order_is_decided_in_this_method": false}, "notes_on_the_results": {"notes": ["The parameters are for atoms at rest. Velocities are for the γ ray of 73 keV. The splitting has the sign of eQVzz, for the ground level's tabulated quadrupole moment Q of +751 mb (Stone, IAEA, INDC(NDS)-0833, 2021).", "At Ir the calculation gives a contact hyperfine field of −22.9 T, counted as positive along the crystal's net spin moment.", "By Löwdin's projections in the DFT code, Ir's d orbitals hold 7.93 electrons, and dxy + dx²−y² − (dxz + dyz)/2 − dz² is +0.06, with z along the axis of Vzz. These counts move charge from anions to cations, so they compare only between sites with like neighbours, and to about 0.03 electron. A positive imbalance makes Vzz more positive, but uneven p orbitals, which aren't counted, often outweigh it.", "The isomer shift is against Ir metal, from the density at the nucleus by a straight line that is fitted to the measured shifts of 7 sites. So few sites make the known error itself unsure, and five of them are complex ions, which we calculated in salts of our own choice.", "The remaining notes are on the crystal's structure and ground state.", "The crystal lies 64 meV per atom above another structure of this formula, one from Alexandria in space group I4_1/amd.", "The magnetic order is undecided, since the lowest states are too close to rank with confidence. DFT often gives a metal weak moments that the real one lacks, so this one's may not be real.", "Spin–orbit coupling takes the ground state's largest spin moment from 0.34 to 0.21 μB."]}, "run_times": {"this_property": ["r²SCAN single point with electric field gradients (8 atoms, 3,744 k-points, spin-polarised): 2.3 min on 16 vCPUs (Intel Xeon).", "r²SCAN single point with electric field gradients on a coarser k-mesh as a check (8 atoms, 1,800 k-points, spin-polarised): 1.9 min on 16 vCPUs (Intel Xeon).", "r²SCAN single point (8 atoms, 864 k-points, spin-polarised): 34 s on 16 vCPUs (AMD EPYC).", "Together these used 77 vCPU-minutes."]}}